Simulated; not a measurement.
{"formula": "CaCu2GaF8", "space_group": "C2/m", "property": "phonon spectrum", "method": {"name": "harmonic phonons by finite displacements in r²SCAN", "program": "Our DFT code for the forces and phonopy 4.13 for the interpolation, with our own scripts for the force constants and sums", "known_error": "In our tests of r²SCAN, 11 of 136 crystals with a measured structure had an imaginary mode, and in 7 crystals whose lowest mode was at 20i to 73i cm⁻¹, VASP's lay within 9 cm⁻¹ of it."}, "notes": ["The force constants are from frozen waves at 6 distinct wavevectors, on a superlattice that is at least 9 Å across. The softest waves were calculated again with more k-points.", "The electrons are smeared by 0.15 eV, which weakens any anomaly that comes from the Fermi surface.", "The zone's boundary is listed only where a wave doubles the cell.", "The k-points can move a metal's low modes far: in our tests a denser mesh raised one by half in one metal, and made a large imaginary one real in another.", "The spectrum is that of this magnetic state, and weak moments that the real metal lacks could hide an instability.", "A negative frequency is an imaginary one.", "Wavevectors q are in the reciprocal axes of the conventional cell.", "The remaining notes are on the crystal's structure and ground state.", "Without a U, r²SCAN can turn an insulating oxide or halide with moments into a metal.", "r²SCAN can give a metal moments that are too large, or that the real one lacks, and can choose the wrong order."], "caution": "Some of these results are doubtful; see the notes after them.", "values": {"has_imaginary_modes": true, "most_imaginary_frequency_cm-1": -26, "most_imaginary_at": "q = (0, 0, 1/2)", "highest_frequency_cm-1": 550, "optical_frequencies_at_gamma_cm-1": [37, 50, 80, 98, 123, 130, 131, 141, 151, 161, 170, 178, 186, 231, 239, 241, 256, 257, 277, 311, 313, 324, 338, 344, 350, 373, 382, 406, 446, 459, 475, 487, 546], "frequencies_at_zone_boundary_cm-1": {"q = (0, 0, 1/2)": [-26, 54, 55, 59, 74, 93, 101, 102, 111, 123, 141, 166, 180, 181, 190, 192, 232, 236, 243, 259, 260, 274, 285, 297, 308, 325, 360, 361, 374, 376, 425, 445, 459, 468, 495, 548], "q = (1, 0, 1/2)": [8, 21, 57, 80, 85, 101, 108, 116, 126, 136, 145, 150, 168, 171, 174, 209, 224, 228, 232, 255, 284, 284, 300, 309, 327, 327, 353, 359, 382, 394, 417, 441, 446, 472, 492, 534], "q = (1/2, 1/2, 0)": [39, 53, 66, 85, 99, 100, 106, 119, 121, 125, 139, 148, 154, 173, 180, 197, 210, 225, 230, 253, 256, 285, 293, 315, 321, 329, 344, 345, 362, 401, 418, 441, 448, 485, 497, 543], "q = (1, 0, 0)": [40, 45, 48, 68, 70, 83, 83, 108, 129, 132, 148, 158, 161, 162, 187, 195, 220, 232, 243, 256, 263, 272, 310, 321, 342, 346, 354, 358, 374, 397, 407, 450, 459, 460, 485, 532], "q = (1/2, 1/2, 1/2)": [62, 65, 75, 87, 94, 97, 100, 105, 121, 136, 150, 156, 171, 186, 192, 203, 204, 230, 242, 252, 252, 260, 280, 293, 317, 321, 334, 366, 372, 406, 421, 435, 456, 485, 497, 543]}, "dispersion_cm-1": {"(ζ, 0, 0)": {"ζ = 0": [0, 0, 0, 37, 50, 80, 98, 123, 130, 131, 141, 151, 161, 170, 178, 186, 231, 239, 241, 257, 257, 277, 311, 313, 324, 338, 344, 350, 373, 382, 406, 446, 459, 475, 487, 546], "ζ = 1/3*": [-20, 33, 41, 58, 72, 88, 99, 103, 117, 144, 149, 155, 158, 180, 184, 189, 212, 234, 240, 261, 274, 275, 293, 312, 330, 340, 347, 350, 372, 375, 432, 447, 453, 461, 495, 540], "ζ = 1/2*": [-15, 46, 48, 63, 72, 86, 103, 107, 125, 134, 150, 152, 157, 177, 190, 193, 218, 229, 235, 261, 274, 283, 293, 307, 334, 336, 343, 359, 375, 382, 436, 443, 447, 461, 496, 535], "ζ = 1": [40, 45, 48, 68, 70, 83, 83, 108, 129, 132, 148, 158, 161, 162, 187, 195, 220, 232, 243, 256, 263, 272, 310, 321, 342, 346, 354, 358, 374, 397, 407, 450, 459, 460, 485, 532]}, "(0, ζ, 0)": {"ζ = 0": [0, 0, 0, 37, 50, 80, 98, 123, 130, 131, 141, 151, 161, 170, 178, 186, 231, 239, 241, 257, 257, 277, 311, 313, 324, 338, 344, 350, 373, 382, 406, 446, 459, 475, 487, 546], "ζ = 1/2*": [36, 53, 71, 76, 84, 100, 108, 110, 122, 134, 134, 146, 159, 169, 174, 190, 219, 221, 234, 244, 261, 268, 306, 324, 330, 334, 346, 351, 362, 393, 409, 423, 475, 480, 490, 547], "ζ = 1": [40, 45, 48, 68, 70, 83, 83, 108, 129, 132, 148, 158, 161, 162, 187, 195, 220, 232, 243, 256, 263, 272, 310, 321, 342, 346, 354, 358, 374, 397, 407, 450, 459, 460, 485, 532]}, "(0, 0, ζ)": {"ζ = 0": [0, 0, 0, 37, 50, 80, 98, 123, 130, 131, 141, 151, 161, 170, 178, 186, 231, 239, 241, 257, 257, 277, 311, 313, 324, 338, 344, 350, 373, 382, 406, 446, 459, 475, 487, 546], "ζ = 1/4*": [7, 30, 40, 60, 65, 81, 103, 105, 120, 131, 139, 163, 168, 174, 183, 189, 223, 238, 250, 259, 259, 280, 292, 305, 317, 331, 347, 361, 375, 377, 417, 445, 460, 470, 492, 547], "ζ = 1/2": [-26, 54, 55, 59, 74, 93, 101, 102, 111, 123, 141, 166, 180, 181, 190, 192, 232, 236, 243, 259, 260, 274, 285, 297, 308, 325, 360, 361, 374, 376, 425, 445, 459, 468, 495, 548]}}, "density_of_states": {"bin_width_cm-1": 40, "percent_of_modes": [1, 9, 12, 9, 11, 7, 9, 7, 9, 6, 5, 5, 4, 3], "percent_imaginary": 0.5}, "mean_frequency_cm-1": null, "zero_point_energy_meV_per_atom": null, "vibrational_entropy_J_per_K_mol_atoms": null, "isochoric_heat_capacity_J_per_K_mol_atoms": null}, "structure": {"cell": {"a": 6.893, "b": 6.727, "c": 6.633, "beta": 95.32}, "sites": [["Ca", "2a", 0, 0, 0], ["Cu", "4i", 0.4836, 0, 0.7425], ["Ga", "2c", 0, 0, 0.5], ["F", "4i", 0.2755, 0, 0.518], ["F", "4i", 0.3186, 0, 0.0277], ["F", "8j", 0.0042, 0.1909, 0.7129]], "relaxed_in": "r²SCAN", "starting_structure": "a calculated one from the Alexandria database"}, "ground_state": {"method": "r²SCAN", "program": "our DFT code", "energy_above_hull_meV_per_atom": 83, "magnetic_order": "ferromagnetic", "kind_of_order_is_decided_in_this_method": false}, "notes_on_the_results": {"notes": ["There are imaginary modes at 1 of the 6 wavevectors that were calculated. The lowest calculated mode is 26i cm⁻¹ at q = (0, 0, 1/2). It has 45% of its kinetic energy on Ca, 42% on F and 12% on Cu, and moves the atoms mostly along b. Ca moves furthest. So in r²SCAN the crystal would distort at 0 K, but that functional can invent such a mode in a magnetic metal. In our test it gave a stable ferromagnet (hcp Co) a mode of about 250i cm⁻¹ in two codes, where PBEsol has a real one at 266 cm⁻¹. The interpolation between the waves goes down to 44i cm⁻¹, which may be its own error.", "The sums over the modes don't count as values, since they need every mode to be real. With every imaginary mode, which is 0.5% of all, taken as a real one of the same size, the sums over the zone give a mean frequency of 247 cm⁻¹, a zero-point energy of 46.0 meV per atom, and at 298 K an entropy of 27.4 and a heat capacity of 21.6 J/(K·mol of atoms). The lowest gap in the spectrum runs from 497 to 531 cm⁻¹.", "It's calculated as a metal, without LO–TO splitting, so if the real crystal has a gap, the top of each band of modes may be too low.", "The forces are those of its calculated ferromagnetic order at 0 K.", "The dispersion's lines are in the reciprocal axes of the conventional cell, and run from Γ up to the wave that doubles the primitive cell. A point with * is interpolated, which is least sure for the lowest branches, and can make a real mode imaginary. On a superlattice under 10 Å across, a low mode with * can be off by half or more, as one was in our test of HfVGe. Here the interpolation may well make the lowest modes too soft.", "The remaining notes are on the crystal's structure and ground state.", "The magnetic order is undecided, since the lowest states are too close to rank with confidence.", "The ground state's Fermi level lies about 0.2 eV above a gap of about 0.7 eV, with 1 electron between them for every 12 atoms, and about 0.1 eV below a gap of about 1.4 eV, with 1 hole between them for every 12 atoms."]}, "run_times": {"this_property": ["Our DFT code, r²SCAN single point, 158 runs (spin-polarised): from 25 s (12 atoms, 512 k-points) to 9.1 min (24 atoms, 588 k-points) on 16 vCPUs, summing to 6.6 h.", "phonopy, phonon spectrum and thermal properties from given force constants (12 atoms): 3 s on 4 vCPUs (AMD EPYC).", "phonopy, phonon density of states from given force constants (12 atoms): 2 s on 4 vCPUs (AMD EPYC).", "phonopy, phonon dispersion from given force constants (12 atoms): 2 s on 4 vCPUs (AMD EPYC).", "Together these used 106 vCPU-hours."]}}